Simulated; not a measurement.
{"formula": "C4H4FN3O", "space_group": "P2_1/c", "property": "refractive index and optical absorption", "method": {"name": "r²SCAN+rVV10 by independent particles, moved to HSE06's gap, without excitons, local fields, phonons or spin–orbit coupling", "program": "dft", "known_error": "In our tests on three crystals of molecules or rare-gas atoms the refractive index was 6 to 9% too high, partly because their relaxed cells are denser than the measured ones."}, "notes": ["Local fields, which are strong in a molecule or a molecular ion, would lower the index most along its bonds, and can halve the birefringence, though they hardly changed a carbonate's.", "The onsets rest on HSE06's gap, which is too narrow in such crystals, and leave out excitons, which lower a real edge and so take back much of that error, or reverse it. In our two tests, that gap lay 0.3 and 0.4 eV above the measured edge of absorption.", "The remaining notes are on the crystal's structure and ground state.", "In a crystal of molecules, the gap in r²SCAN+rVV10 was typically 35 to 45% narrower than by G₀W₀ in our tests."], "values": {"refractive_index_at_long_wavelengths": 1.77, "electronic_permittivity": 3.14, "refractive_index_at_589_nm": 1.82, "refractive_index_at_589_nm_by_polarisation": {"at 37° from a": 1.47, "along b": 1.96, "at 51° from c": 1.98}, "birefringence_at_long_wavelengths": 0.474, "birefringence_at_589_nm": 0.518, "abbe_number": 22, "onset_of_direct_absorption_at_1_per_μm_eV": 4.5, "onset_above_band_gap_eV": 0.49, "onset_of_direct_absorption_at_10_per_μm_eV": 4.55, "direct_absorption_at_589_nm_per_μm": 0, "efficiency_of_an_ideal_solar_cell_0.5_μm_thick_by_direct_absorption_percent": 0.0}, "structure": {"cell": {"a": 3.968, "b": 9.448, "c": 12.929, "beta": 103.92}, "sites": [["C", "4e", 0.0228, 0.008, 0.1377], ["C", "4e", 0.0545, 0.2393, 0.6294], ["C", "4e", 0.1077, 0.6307, 0.4087], ["C", "4e", 0.4471, 0.1399, 0.2643], ["H", "4e", 0.0788, 0.0957, 0.888], ["H", "4e", 0.0616, 0.0261, 0.6071], ["H", "4e", 0.2261, 0.6243, 0.9935], ["H", "4e", 0.4255, 0.5804, 0.7512], ["O", "4e", 0.3024, 0.6377, 0.1559], ["N", "4e", 0.061, 0.6191, 0.9203], ["N", "4e", 0.299, 0.0137, 0.2225], ["N", "4e", 0.3213, 0.2377, 0.7152], ["F", "4e", 0.3871, 0.6356, 0.492]], "relaxed_in": "r²SCAN+rVV10", "starting_structure": "a measured one from the Crystallography Open Database"}, "ground_state": {"method": "r²SCAN+rVV10", "program": "dft", "energy_above_hull_meV_per_atom": 187, "magnetic_order": "none"}, "notes_on_the_results": {"notes": ["Every transition is moved up by 0.90 eV, which makes the least direct gap 4.50 eV, as in HSE06. The band gap in HSE06 is 4.01 eV, and without phonons nothing is absorbed between the two.", "The transition across r²SCAN+rVV10's least direct gap, at Γ, is weak: its Kane energy 2|p|²/m is 0.24 eV, as a mean over polarisations. The first transition at that point whose mean Kane energy is 1 eV or more lies 0.22 eV higher. But absorption is strong just above that gap, so the transition across the least direct gap doesn't describe the edge.", "Some polarisation reaches 1 per μm at 4.50 eV, and at 4.72 eV all of them do, a spread of 0.22 eV. The first polarisation lies at 51° from a and the last at 30° from a, 81° apart.", "Up to 11 eV, the mean ε₂, smoothed by 0.1 eV, has 6 peaks, of which the lowest in energy and the most prominent are 5.5 at 4.8 eV, 3.3 at 5.8 eV, 4.5 at 7.0 eV and 1.7 at 7.8 eV."]}, "run_times": {"this_property": ["HSE06 single point with band energies (52 atoms, 12 k-points, bands at 7 k-points): 27 s on 16 vCPUs (AMD EPYC).", "r²SCAN+rVV10 single point with independent-particle optics (52 atoms, 45 k-points, 215 bands, k·p interpolation between the k-points): 33 s on 16 vCPUs (AMD EPYC).", "r²SCAN+rVV10 single point with independent-particle optics (52 atoms, 45 k-points, 1 k-point for the optics, 77 empty bands): 30 s on 16 vCPUs (AMD EPYC).", "Together these used 24 vCPU-minutes."]}}